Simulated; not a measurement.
{"formula": "SrNbO3", "space_group": "Cmcm", "property": "Bader charges", "method": {"name": "r²SCAN, with Bader's analysis of the density", "program": "our DFT code", "known_error": "In our tests on over 100 crystals, our DFT code's and VASP's mean charges of an element differed by 0.01 e in the median, and by about 0.3 e at most, in perchlorates, where our DFT code's match a calculation with all the electrons."}, "notes": ["Sites are numbered by element in the order of the structure's list, and are given only where an element's atoms differ by 0.05 e or more.", "A Bader charge is not an oxidation state: in a salt it's usually smaller, and in an alloy it also counts how the atoms share the space.", "Our own script averages the atoms' charges, and gives any maximum of the density on a bond between two like atoms of a non-metal or metalloid to those atoms.", "Electrons between the atoms, as in an electride, count as an atom's unless the density has a maximum there."], "structure": {"cell": {"a": 3.959, "b": 16.748, "c": 4.104}, "sites": [["Sr", "4c", 0, 0.1702, 0.25], ["Nb", "4c", 0, 0.4368, 0.25], ["O", "4c", 0, 0.3155, 0.25], ["O", "4c", 0, 0.5679, 0.25], ["O", "4c", 0, 0.9328, 0.25]], "relaxed_in": "r²SCAN", "starting_structure": "a calculated one from the Alexandria database"}, "values": {"mean_charges_e": {"Sr": 1.6, "Nb": 2.44, "O": -1.35}, "charges_of_unlike_sites_e": {"O1": -1.41, "O2": -1.35, "O3": -1.28}, "mean_basin_volumes_Å3": {"Sr": 16.9, "Nb": 9.9, "O": 13.8}}, "ground_state": {"method": "r²SCAN", "program": "our DFT code", "energy_above_hull_meV_per_atom": 89, "magnetic_order": "none"}, "notes_on_the_results": {"notes": ["The remaining notes are on the crystal's structure and ground state.", "Another structure of this formula, a measured one (COD 1521114) in space group Pnma, lies 89 meV per atom below the crystal."]}, "run_times": {"this_property": ["Our DFT code, r²SCAN single point with Bader charges (10 atoms, 630 k-points): 39 s on 4 vCPUs (Intel Xeon)."]}}